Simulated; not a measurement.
{"formula": "AgBi5S8", "space_group": "F-43m", "property": "electric field gradients and quadrupole couplings", "method": {"name": "r²SCAN+rVV10", "program": "dft", "known_error": "In our tests on 74 crystals, 83 quadrupole couplings of various elements lay typically 10% from the measured ones, and within 25% four times in five, though small ones can be far off."}, "notes": ["The gradients are for atoms at rest. Vzz is the tensor's principal value of largest size. A coupling is the size of eQVzz/h, for the isotope's tabulated quadrupole moment Q (Stone, IAEA, INDC(NDS)-0833, 2021, and for Bi arXiv:2503.19488). A site's number counts its element's sites in the structure's order. The gradients are calculated with harder PAW data than usual, which can change the gradients at elements other than Bi by about a tenth.", "Spin–orbit coupling is left out, which can move the gradients at and beside Bi. In our tests it moved some heavy elements' by next to nothing, and Bi's in Bi₂Se₃ by over half.", "The remaining notes are on the crystal's structure and ground state.", "r²SCAN+rVV10 puts Cu's and Ag's filled d levels too high, so such a compound's gap is typically 0.6 to 1.1 eV too narrow, and can close.", "With spin–orbit coupling a gap in r²SCAN+rVV10 is usually too narrow, so it needn't be nearer the real one than the gap without."], "caution": "Some of these results are doubtful; see the notes after them.", "values": {"sites": {"Ag": {"Vzz_1e21_V_per_m2": 0.0}, "Bi1": {"Vzz_1e21_V_per_m2": 0.0}, "Bi2": {"Vzz_1e21_V_per_m2": -6.51, "asymmetry": 0.0, "Vzz_axis": "along ⟨111⟩", "isotope": "209Bi", "quadrupole_coupling_size_MHz": 66.5, "highest_NQR_line_MHz": 11.1}, "S1": {"Vzz_1e21_V_per_m2": 5.63, "asymmetry": 0.0, "isotope": "33S", "quadrupole_coupling_size_MHz": 9.44, "highest_NQR_line_MHz": 4.72}, "S2": {"Vzz_1e21_V_per_m2": 2.48, "asymmetry": 0.0, "isotope": "33S", "quadrupole_coupling_size_MHz": 4.17, "highest_NQR_line_MHz": 2.08}}}, "structure": {"cell": {"a": 11.561}, "sites": [["Ag", "4a", 0, 0, 0], ["Bi", "4c", 0.25, 0.25, 0.25], ["Bi", "16e", 0.6295, 0.6295, 0.6295], ["S", "16e", 0.3829, 0.3829, 0.3829], ["S", "16e", 0.87, 0.87, 0.87]], "relaxed_in": "r²SCAN+rVV10", "starting_structure": "a calculated one from the Alexandria database"}, "ground_state": {"method": "r²SCAN+rVV10", "program": "dft", "energy_above_hull_meV_per_atom": 65, "magnetic_order": "none"}, "notes_on_the_results": {"notes": ["By Löwdin's projections, Bi2's p orbital along the axis of Vzz holds 0.73 electrons, and the two across it 0.70 each on average. These counts move charge from anions to cations, so they compare only between sites with like neighbours, and to about 0.03 electron. In our tests an imbalance of under 0.2 electron followed the gradient poorly."]}, "run_times": {"this_property": ["r²SCAN+rVV10 single point with electric field gradients (14 atoms, 5×5×5 k-mesh, 800 eV cutoff): 53 s on 4 vCPUs (AMD EPYC).", "r²SCAN+rVV10 single point (14 atoms, 5×5×5 k-mesh): 26 s on 4 vCPUs (AMD EPYC).", "Together these used 5.3 vCPU-minutes."]}}